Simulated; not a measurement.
{"formula": "CuRe2O8", "space_group": "P-1", "property": "Bader charges", "method": {"name": "r²SCAN+U+rVV10 (U = 3 eV on Cu), with Bader's analysis of the density", "program": "our DFT code", "known_error": "In our tests on over 100 crystals, our DFT code's and VASP's mean charges of an element differed by 0.01 e in the median, and by about 0.3 e at most, in perchlorates, where our DFT code's match a calculation with all the electrons."}, "notes": ["Sites are numbered by element in the order of the structure's list, and are given only where an element's atoms differ by 0.05 e or more.", "A Bader charge is not an oxidation state: in a salt it's usually smaller, and in an alloy it also counts how the atoms share the space.", "Our own script averages the atoms' charges, and gives any maximum of the density on a bond between two like atoms of a non-metal or metalloid to those atoms.", "The values leave out spin–orbit coupling.", "The remaining notes are on the crystal's structure and ground state.", "In our tests on ten oxides and oxychlorides of divalent Cu, the gap in r²SCAN with a U missed measured ones by 0.4 eV on average, and was from 1.0 too narrow to 0.4 too wide.", "r²SCAN+U+rVV10 can choose the wrong magnetic order, or give one to a crystal that really has none.", "With a U, an order of the d orbitals can distort a crystal far more than it really does."], "caution": "The crystal's structure or ground state is in some doubt; see the notes after the results.", "values": {"mean_charges_e": {"Cu": 1.4, "Re": 2.96, "O": -0.92}, "charges_of_unlike_sites_e": {"O1": -0.97, "O2": -0.91, "O3": -0.83, "O4": -0.96}, "mean_basin_volumes_Å3": {"Cu": 8.7, "Re": 11.7, "O": 16.1}}, "structure": {"cell": {"a": 5.171, "b": 5.228, "c": 6.946, "alpha": 91.51, "beta": 92.14, "gamma": 117.07}, "sites": [["Cu", "1a", 0, 0, 0], ["Re", "2i", 0.3338, 0.6721, 0.7436], ["O", "2i", 0.0472, 0.7191, 0.8355], ["O", "2i", 0.3023, 0.3452, 0.8108], ["O", "2i", 0.317, 0.6754, 0.4986], ["O", "2i", 0.3339, 0.0515, 0.166]], "relaxed_in": "r²SCAN+U+rVV10 (U = 3 eV on Cu)", "starting_structure": "a calculated one, made by putting other elements into a structure from the Materials Project or the Crystallography Open Database and relaxing it with the learned potential PET-OMat"}, "ground_state": {"method": "r²SCAN+U+rVV10", "program": "our DFT code", "energy_above_hull_meV_per_atom": 0, "magnetic_order": "ferromagnetic", "kind_of_order_is_decided_in_this_method": false}, "notes_on_the_results": {"notes": ["The basins leave out 3% of the cell, where the density is under 0.001 electrons per bohr³.", "The remaining notes are on the crystal's structure and ground state.", "The crystal's relaxation began in space group P-3 with 11 atoms in the primitive cell, and didn't keep that symmetry.", "The magnetic order is undecided, since the lowest states are too close to rank with confidence."]}, "run_times": {"this_property": ["Our DFT code, r²SCAN+U+rVV10 single point with Bader charges (11 atoms, 384 k-points, spin-polarised): 33 s on 16 vCPUs (AMD EPYC)."]}}